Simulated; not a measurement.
{"formula": "Na3Y3(BO3)4", "space_group": "P6_3mc", "property": "electric field gradients and quadrupole couplings", "method": {"name": "r²SCAN", "program": "dft", "known_error": "In our tests on 74 crystals, 83 quadrupole couplings of various elements lay typically 10% from the measured ones, and within 25% four times in five, though small ones can be far off."}, "notes": ["The gradients are for atoms at rest. Vzz is the tensor's principal value of largest size. A coupling is the size of eQVzz/h, for the isotope's tabulated quadrupole moment Q (Stone, IAEA, INDC(NDS)-0833, 2021). A site's number counts its element's sites in the structure's order.", "The remaining notes are on the crystal's structure and ground state.", "The gap in r²SCAN is typically 20 to 30% too narrow, by our tests."], "caution": "Some of these results are doubtful; see the notes after them.", "structure": {"cell": {"a": 10.187, "c": 6.68}, "sites": [["Na", "6c", 0.1774, 0.8226, 0], ["Y", "6c", 0.4768, 0.5232, 0.3114], ["B", "2b", "1/3", "2/3", 0.9837], ["B", "6c", 0.2018, 0.7982, 0.5319], ["O", "6c", 0.2295, 0.7705, 0.3381], ["O", "6c", 0.4117, 0.5883, 0.986], ["O", "12d", 0.0696, 0.3796, 0.6184]], "relaxed_in": "r²SCAN", "starting_structure": "a measured one from the Crystallography Open Database"}, "values": {"sites": {"Na": {"Vzz_1e21_V_per_m2": -0.82, "asymmetry": 0.29, "isotope": "23Na", "quadrupole_coupling_size_MHz": 2.06, "highest_NQR_line_MHz": 1.04}, "Y": {"Vzz_1e21_V_per_m2": 7.33, "asymmetry": 0.64}, "B1": {"Vzz_1e21_V_per_m2": 2.75, "asymmetry": 0.0, "Vzz_axis": "along c", "isotope": "11B", "quadrupole_coupling_size_MHz": 2.7, "highest_NQR_line_MHz": 1.35}, "B2": {"Vzz_1e21_V_per_m2": 2.69, "asymmetry": 0.08, "Vzz_axis": "at 90° to its shortest bond (to O)", "isotope": "11B", "quadrupole_coupling_size_MHz": 2.64, "highest_NQR_line_MHz": 1.32}, "O1": {"Vzz_1e21_V_per_m2": -4.04, "asymmetry": 0.91, "isotope": "17O", "quadrupole_coupling_size_MHz": 2.5, "highest_NQR_line_MHz": 0.672}, "O2": {"Vzz_1e21_V_per_m2": -6.93, "asymmetry": 0.81, "isotope": "17O", "quadrupole_coupling_size_MHz": 4.29, "highest_NQR_line_MHz": 1.17}, "O3": {"Vzz_1e21_V_per_m2": -4.5, "asymmetry": 0.98, "isotope": "17O", "quadrupole_coupling_size_MHz": 2.79, "highest_NQR_line_MHz": 0.739}}}, "ground_state": {"method": "r²SCAN", "program": "dft", "energy_above_hull_meV_per_atom": 12, "magnetic_order": "none"}, "notes_on_the_results": {"notes": ["By Löwdin's projections, B1's p orbital along the axis of Vzz holds 0.52 electrons, and the two across it 0.65 each on average; B2's p orbital along the axis of Vzz holds 0.55 electrons, and the two across it 0.65 each on average. These counts move charge from anions to cations, so they compare only between sites with like neighbours, and to about 0.03 electron. In our tests an imbalance of under 0.2 electron followed the gradient poorly.", "Where the asymmetry is near 1, Vzz's sign and axis say little."]}, "run_times": {"this_property": ["r²SCAN single point with electric field gradients (44 atoms, 96 k-points): 24 s on 16 vCPUs (AMD EPYC).", "r²SCAN single point (44 atoms, 96 k-points): 32 s on 16 vCPUs (AMD EPYC).", "Together these used 15 vCPU-minutes."]}}